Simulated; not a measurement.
{"formula": "C12H32Cl2MgN4O6", "space_group": "P-1", "property": "refractive index and optical absorption", "method": {"name": "r²SCAN+rVV10 by independent particles, moved to HSE06's gap, without excitons, local fields, phonons or spin–orbit coupling", "program": "dft", "known_error": "In our tests on three crystals of molecules or rare-gas atoms the refractive index was 6 to 9% too high, partly because their relaxed cells are denser than the measured ones."}, "notes": ["Local fields, which are strong in a molecule or a molecular ion, would lower the index most along its bonds, and can halve the birefringence, though they hardly changed a carbonate's.", "The onsets rest on HSE06's gap, which is too narrow in such crystals, and leave out excitons, which lower a real edge and so take back much of that error, or reverse it. In our two tests, that gap lay 0.3 and 0.4 eV above the measured edge of absorption.", "Coordinates of k are in the reciprocal axes of the conventional cell.", "The remaining notes are on the crystal's structure and ground state.", "In a crystal of molecules, the gap in r²SCAN+rVV10 was typically 35 to 45% narrower than by G₀W₀ in our tests."], "structure": {"cell": {"a": 7.847, "b": 7.966, "c": 8.748, "alpha": 90.56, "beta": 90.47, "gamma": 111.9}, "sites": [["N", "2i", 0.1028, 0.2206, 0.5593], ["N", "2i", 0.4664, 0.7589, 0.8022], ["H", "2i", 0.0453, 0.8174, 0.6474], ["H", "2i", 0.0648, 0.3571, 0.0861], ["H", "2i", 0.096, 0.8265, 0.2799], ["H", "2i", 0.076, 0.4106, 0.4062], ["H", "2i", 0.1088, 0.7174, 0.0216], ["H", "2i", 0.1271, 0.7202, 0.4936], ["H", "2i", 0.1953, 0.5709, 0.8134], ["H", "2i", 0.2631, 0.1075, 0.4351], ["H", "2i", 0.3125, 0.5666, 0.6415], ["H", "2i", 0.3092, 0.9196, 0.789], ["H", "2i", 0.3489, 0.3466, 0.447], ["H", "2i", 0.362, 0.2187, 0.6108], ["H", "2i", 0.3783, 0.354, 0.0804], ["H", "2i", 0.3691, 0.4771, 0.8115], ["H", "2i", 0.4282, 0.9091, 0.6195], ["H", "2i", 0.4495, 0.961, 0.219], ["Mg", "1a", 0, 0, 0], ["C", "2i", -0.005, 0.2768, 0.4498], ["C", "2i", 0.0365, 0.1623, 0.6963], ["C", "2i", 0.28, 0.2229, 0.5109], ["C", "2i", 0.3276, 0.5831, 0.7659], ["C", "2i", 0.3827, 0.2255, 0.12], ["C", "2i", 0.4374, 0.9165, 0.7447], ["O", "2i", 0.0303, 0.7554, 0.9531], ["O", "2i", 0.1164, 0.102, 0.7919], ["O", "2i", 0.2529, 0.0787, 0.0972], ["Cl", "2i", 0.2567, 0.6061, 0.1741]], "relaxed_in": "r²SCAN+rVV10", "starting_structure": "a measured one from the Crystallography Open Database"}, "values": {"refractive_index_at_long_wavelengths": 1.58, "electronic_permittivity": 2.5, "refractive_index_at_589_nm": 1.6, "refractive_index_at_589_nm_by_polarisation": {"at 39° from b": 1.54, "at 57° from b": 1.6, "at 44° from c": 1.66}, "birefringence_at_long_wavelengths": 0.112, "birefringence_at_589_nm": 0.121, "abbe_number": 48, "onset_of_direct_absorption_at_1_per_μm_eV": 5.94, "onset_above_band_gap_eV": 0.05, "onset_of_direct_absorption_at_10_per_μm_eV": 6.13, "direct_absorption_at_589_nm_per_μm": 0, "efficiency_of_an_ideal_solar_cell_0.5_μm_thick_by_direct_absorption_percent": 0.0}, "ground_state": {"method": "r²SCAN+rVV10", "program": "dft", "energy_above_hull_meV_per_atom": 122, "magnetic_order": "none"}, "notes_on_the_results": {"notes": ["Every transition is moved up by 1.10 eV, which makes the least direct gap 5.93 eV, as in HSE06. The band gap in HSE06 is 5.90 eV, and without phonons nothing is absorbed between the two.", "The transition across r²SCAN+rVV10's least direct gap, at the zone-boundary point k = (0.5, 0, 0), is weak: its Kane energy 2|p|²/m is 0.33 eV, as a mean over polarisations. The first transition at that point whose mean Kane energy is 1 eV or more lies 0.54 eV higher.", "Some polarisation reaches 1 per μm at 5.93 eV, and at 6.14 eV all of them do, a spread of 0.21 eV. The first polarisation lies at 18° from c and the last at 23° from b, 82° apart.", "Up to 13 eV, the mean ε₂, smoothed by 0.1 eV, has peaks of 2.7 at 6.7 eV, 0.68 at 7.8 eV and 2.0 at 10.1 eV."]}, "run_times": {"this_property": ["HSE06 single point with band energies (57 atoms, 18 k-points, bands at 6 k-points): 19 s on 32 vCPUs (AMD EPYC).", "r²SCAN+rVV10 single point with independent-particle optics (57 atoms, 48 k-points, 209 bands, k·p interpolation between the k-points): 39 s on 16 vCPUs (AMD EPYC).", "r²SCAN+rVV10 single point with independent-particle optics (57 atoms, 48 k-points, 1 k-point for the optics, 89 empty bands): 28 s on 16 vCPUs (AMD EPYC).", "Together these used 28 vCPU-minutes."]}}